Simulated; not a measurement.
{"formula": "Ni3Ga", "space_group": "Pm-3m", "property": "plasma frequency and Fermi velocity", "method": {"name": "r²SCAN", "program": "The DFT code and BoltzTraP2 26.3.1", "known_error": "In our tests on 28 metals, its plasma frequencies missed the measured ones by 13% in the median and were mostly too high, most of all in the magnets Fe and FeSn, at 1.7 and 2.6 times the measured."}, "notes": ["BoltzTraP2 interpolated the bands from 385 irreducible k-points. The sums over the Fermi surface are at 300 K, without spin–orbit coupling. The plasma frequency is Drude's, unscreened. All electrons are taken to have one mean free path λ, which isn't calculated. Correlations that make electrons heavier are left out.", "These are the figures of the magnetic order that is given, and can change much with that order.", "The remaining notes are on the crystal's structure and ground state.", "r²SCAN can give a metal moments that are too large, or that the real one lacks, and can choose the wrong order."], "structure": {"cell": {"a": 3.539}, "sites": [["Ni", "3c", 0, 0.5, 0.5], ["Ga", "1a", 0, 0, 0]], "relaxed_in": "r²SCAN", "starting_structure": "a calculated one from the Materials Project"}, "values": {"plasma_frequency_eV": 4.29, "rms_fermi_velocity_1e5_m_per_s": 3.96, "resistivity_times_mean_free_path_1e-16_ohm_m2": 11.8, "spin_polarisation_of_current_percent": 4}, "ground_state": {"method": "r²SCAN", "program": "dft", "energy_above_hull_meV_per_atom": 0, "magnetic_order": "ferromagnetic"}, "notes_on_the_results": {"notes": ["The mean plasma frequency is 3.09 eV for the majority spin and 2.98 eV for the minority spin, which add in squares. In these sums the two spins have 0.10 and 0.39 states per eV and atom, with root-mean-square velocities of 6.21 and 3.09 × 10⁵ m/s. With one relaxation time, the current's spin polarisation is 4%, in favour of the majority spin."]}, "run_times": {"this_property": ["r²SCAN single point with band energies, 5 runs (4 atoms, 4,394 k-points, spin-polarised): from 20 s (bands at 320 k-points) to 48 s (bands at 168 k-points) on 4 vCPUs, summing to 2.5 min.", "BoltzTraP2, band interpolation and Boltzmann transport, 3 runs (4 atoms, 13 bands): from 11 s (70 irreducible k-points) to 12 s (385 irreducible k-points) on 4 vCPUs (Intel Xeon), summing to 35 s.", "Together these used 12 vCPU-minutes."]}}